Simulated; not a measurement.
{"formula": "ZrSnO4", "space_group": "Cmmm", "property": "dielectric response", "method": {"name": "r²SCAN perturbation theory, at 0 K", "program": "dft", "known_error": "In our tests against measurements, in r²SCAN, electronic permittivities under 5, in transition metals' compounds, were typically 10% off (4 crystals), and static ones under 20 were 4% off (85, mostly measured at room temperature)."}, "notes": ["The indices and the reflectance, at normal incidence, hold well below the gap and above the vibrations, and the polarisability is by Clausius and Mossotti's relation. A single permittivity is a mean over directions, and the single index and the reflectance follow from the mean electronic permittivity. The principal indices are listed lowest first, and the birefringence is their spread.", "Tensors have x along a and y in the plane of a and b, and a Born tensor is that of the atom at its site's listed position, with a row for each direction of the field. An element's sites are numbered in the structure's order.", "The listed frequencies are harmonic, at Γ and transverse, with each degenerate set given once. Stability away from Γ wasn't calculated.", "The values leave out spin–orbit coupling.", "The remaining notes are on the crystal's structure and ground state.", "The gap in r²SCAN is typically 20 to 30% too narrow, by our tests."], "caution": "The crystal's structure or ground state is in some doubt; see the notes after the results.", "values": {"static_permittivity": 18.4, "electronic_permittivity": 4.32, "ionic_permittivity": 14.1, "refractive_index": 2.08, "principal_refractive_indices": [2.016, 2.05, 2.164], "birefringence": 0.148, "reflectance_below_the_gap": 0.123, "electronic_polarisability_Å3_per_formula_unit": 9.42, "static_permittivity_tensor": [[15.0, 0, 0], [0, 19.9, 0], [0, 0, 20.3]], "electronic_permittivity_tensor": [[4.07, 0, 0], [0, 4.2, 0], [0, 0, 4.68]], "born_charges_e": [{"site": "Zr", "mean": 5.47, "tensor": [[4.4, 0, 0], [0, 5.71, 0], [0, 0, 6.31]]}, {"site": "Sn", "mean": 4.53, "tensor": [[4.93, 0, 0], [0, 4.09, 0], [0, 0, 4.56]]}, {"site": "O1", "mean": -2.6, "tensor": [[-3.28, 0, 0], [0, -1.34, 0], [0, 0, -3.18]]}, {"site": "O2", "mean": -2.4, "tensor": [[-1.39, 0, 0], [0, -3.56, 0], [0, 0, -2.26]]}], "infrared_active_frequencies_cm-1": [138, 234, 242, 282, 299, 339, 486, 497, 551], "permittivity_that_each_adds": [0.66, 3.92, 2.32, 0.19, 0.48, 4.45, 0.1, 1.11, 0.85], "other_optical_frequencies_cm-1": [124, 385, 417, 466, 602, 765], "highest_polar_longitudinal_frequency_cm-1": 751}, "structure": {"cell": {"a": 6.799, "b": 6.866, "c": 3.218}, "sites": [["Zr", "2a", 0, 0, 0], ["Sn", "2c", 0.5, 0, 0.5], ["O", "4h", 0.1965, 0, 0.5], ["O", "4i", 0, 0.3076, 0]], "relaxed_in": "r²SCAN", "starting_structure": "a calculated one from the Alexandria database"}, "ground_state": {"method": "r²SCAN", "program": "dft", "energy_above_hull_meV_per_atom": 41, "magnetic_order": "none"}, "notes_on_the_results": {"notes": ["Of the 14.1 that the ions add to the mean permittivity, 4.45 comes from the vibration at 339 cm⁻¹ (kinetic energy 80% O and 11% Zr), 3.92 from that at 234 cm⁻¹ (81% O and 11% Zr) and 2.32 from that at 242 cm⁻¹ (72% O and 28% Zr). The lowest vibration that adds 0.1 or more is at 138 cm⁻¹ (56% Zr and 38% Sn), and adds 0.66. The polar vibrations' mean frequency, weighted by what each adds and taken over inverse squares, is 266 cm⁻¹.", "The lowest optical vibration's kinetic energy is 100% O, and the highest one's 100% O.", "The structure's symmetry forbids piezoelectricity.", "The remaining notes are on the crystal's structure and ground state.", "Learned potentials relaxed some other structures of this formula and put them higher, and DFT didn't calculate them, so one may still be lower."]}, "run_times": {"this_property": ["r²SCAN DFPT Γ-point phonons, permittivity and Born charges with their ground state (6 atoms, 192 k-points, further k-points of its own for the field's response): 18 s on 4 vCPUs (AMD EPYC 9R45)."]}}